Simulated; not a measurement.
{"formula": "AlSCl", "space_group": "Pca2_1", "property": "relaxed structure and formation energy", "method": {"name": "r²SCAN+rVV10", "program": "dft", "known_error": "On layered crystals in our tests, it missed measured formation enthalpies by 0.08 eV per atom and volumes by 1.9% on average. Its competing phases and elements may have used any of our builds. Put on one zero, their energies agreed within 0.13 meV per atom in nine of ten, but about one magnetic run in fifty ended in another state."}, "notes": ["A learned potential took the relaxation's first steps, and DFT finished it. No distortion of lower symmetry was looked for, except any that an order of spins or orbitals brings, so the crystal may be unstable against one.", "The hull is built from a list of measured and predicted phases of these elements, in the same method. Most of those were relaxed by a learned potential and then loosely by DFT, which in a few left the potential's cell as it was.", "The formation energy is relative to fcc Al, orthorhombic S₈ and Cl₂ molecules.", "The gap in r²SCAN+rVV10 is typically 20 to 30% too narrow, by our tests."], "caution": "Some of these results are doubtful; see the notes after them.", "values": {"formation_energy_eV_per_atom": -1.512, "energy_above_hull_meV_per_atom": 12, "cohesive_energy_eV_per_atom": 4.22, "band_gap_eV": 4.93, "gap_is_direct": false, "least_direct_gap_eV": 5.05, "density_g_per_cm3": 2.21, "volume_Å3_per_atom": 23.69, "magnetic_order": "none", "dimensions_of_bonding": 2, "is_polar": true, "nearest_neighbours_Å": {"Al–Cl": 2.08, "Al–S": 2.28}, "neighbours": {"Al": "1 Cl at 2.08 Å and 3 S (1 at 2.28 and 2 at 2.29 Å) [AlClS₃ tetrahedron, angles 107 to 115°]", "S": "3 Al (1 at 2.28 and 2 at 2.29 Å)", "Cl": "1 Al at 2.08 Å"}, "shortest_distances_of_other_pairs_Å": {"Al–Al": 3.72}, "lowest_mixture_of_other_formulas": [{"formula": "Al2S3", "space_group": "I4_1/amd", "share_of_atoms": 0.556, "formation_energy_eV_per_atom": -1.26, "structure_is_from": "the Materials Project"}, {"formula": "AlCl3", "space_group": "C2/m", "share_of_atoms": 0.444, "formation_energy_eV_per_atom": -1.856, "structure_is_from": "the Materials Project"}], "energy_above_that_mixture_meV_per_atom": 12}, "measured": ["Measured on AlSCl (orthorhombic): density 1.87 g/cm³."], "structure": {"cell": {"a": 6.345, "b": 7.492, "c": 5.981}, "sites": [["Al", "4a", 0.0763, 0.133, 0], ["S", "4a", 0.0816, 0.1247, 0.3828], ["Cl", "4a", 0.068, 0.6336, 0.3875]], "relaxed_in": "r²SCAN+rVV10", "before_relaxation": {"source": "a calculated one, made by putting other elements into a structure from the Materials Project or the Crystallography Open Database and relaxing it with the learned potential PET-OMat", "space_group": "Pca2_1", "cell": {"a": 6.476, "b": 9.3, "c": 6.059}, "sites": [["Al", "4a", 0.0804, 0.1079, 0], ["S", "4a", 0.0823, 0.0977, 0.3807], ["Cl", "4a", 0.0481, 0.6959, 0.3984]]}}, "notes_on_the_results": {"notes": ["The crystal's relaxation moved far from the starting structure.", "Through its 3 S and 1 Cl, Al shares corners with 6 Al (Al–S–Al 109 to 110°).", "The strongest bonds, judged by their lengths, form layers, and the shortest contact between those is Cl–Cl at 3.70 Å.", "Another structure of this formula, one from OQMD in space group Pnnm, lies 4 meV per atom above the crystal, which counts as a tie, and its volume is about 2% larger.", "No moments survive from a start with parallel spins.", "The band gap is indirect, from a point near k = (0.3, 0.5, 0) to a point near k = (0, 0, 0.4). The least direct gap lies at a point near k = (0, 0, 0.4). Here k is in the reciprocal axes of the conventional cell."]}, "run_times": {"relaxation_and_ground_state": ["The learned potential PET-MAD, first guess at the structure, which DFT may not use (12 atoms): 9 s on 4 vCPUs (AMD EPYC).", "r²SCAN+rVV10 single point (12 atoms, 24 k-points, spin-polarised): 22 s on 4 vCPUs (Intel Xeon).", "r²SCAN+rVV10 relaxation, 2 runs (12 atoms): 15 s (36 k-points, 2 steps) and 33 s (24 k-points, 10 steps) on 4 vCPUs (Intel Xeon).", "r²SCAN+rVV10 relaxation (12 atoms, 150 k-points, 2 steps): 12 s on 16 vCPUs (Intel Xeon).", "r²SCAN+rVV10 single point with band energies, 2 runs (12 atoms, 36 k-points): 8 s (bands at 39 k-points) and 17 s (bands at 73 k-points) on 16 vCPUs (Intel Xeon).", "Together these used 15 vCPU-minutes."]}}